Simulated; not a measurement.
{"formula": "Cs3NaMo2O8", "space_group": "P-3m1", "property": "quasiparticle band gap", "method": {"name": "G₀W₀ from r²SCAN, without phonons or spin–orbit coupling, but for the values that name the coupling", "program": "dft", "known_error": "In our tests on 47 oxides of early transition metals, G₀W₀ from r²SCAN was nearly always too wide: by 0.3 eV on average against ten band gaps, and by 1.2 against 37 edges of absorption. With Ti, V or Cr that is probably partly because our basis is incomplete."}, "notes": ["For the gap with spin–orbit coupling, each band edge is moved as the coupling moves it in r²SCAN.", "Excitons absorb light below this gap: by some tens of meV in a covalent semiconductor, by up to several tenths of an eV in an oxide, and by 1 to 4 eV where molecular ions or separate groups, such as NO₂⁻ or VO₄³⁻, hold them.", "The DFT code gives the quasiparticle levels, and our own scripts extrapolate them in plane waves and k-points and interpolate them onto a denser mesh of k-points."], "values": {"band_gap_eV": 7.54, "gap_type": "indirect, but nearly direct", "valence_top_at": "K", "conduction_bottom_at": "M", "least_direct_gap_eV": 7.57, "least_direct_gap_at": "K", "numerical_error_eV": 0.11, "quasiparticle_weight_at_valence_top": 0.76, "quasiparticle_weight_at_conduction_bottom": 0.8, "gap_between_the_same_states_in_r²SCAN_eV": 4.99, "gap_between_the_same_states_with_bare_exchange_eV": 15.2, "band_gap_with_spin_orbit_eV": 7.54, "least_direct_gap_with_spin_orbit_eV": 7.57}, "structure": {"cell": {"a": 6.336, "c": 8.24}, "sites": [["Cs", "1a", 0, 0, 0], ["Cs", "2d", "1/3", "2/3", 0.3304], ["Na", "1b", 0, 0, 0.5], ["Mo", "2d", "1/3", "2/3", 0.7642], ["O", "2d", "1/3", "2/3", 0.977], ["O", "6i", 0.1815, 0.8185, 0.6889]], "relaxed_in": "r²SCAN", "starting_structure": "a calculated one from the Open Quantum Materials Database"}, "ground_state": {"method": "r²SCAN", "program": "dft", "energy_above_hull_meV_per_atom": 4, "band_gap_eV": 4.99, "magnetic_order": "none"}, "notes_on_the_results": {"notes": ["Other k-points, in another valley or along a flat band, lie so near an edge in energy that whether the gap is direct is too close to tell. Taken at face value, the valence band is 0.03 eV lower at M than at K, and the conduction band is 0.03 eV higher at K than at M.", "On 18 k-points, with the screening and the empty bands cut off at 100 eV, G₀W₀'s gap is an unconverged 7.53 eV. Extrapolating the mesh, from 9 and 18 points, changes that by 0.00 eV. Extrapolating the basis, by runs with harder PAW files and cutoffs of up to 260 eV on a coarser mesh, and by a remainder that is fitted to higher cutoffs in small cells, changes it by +0.01 eV. An edge lies between the mesh's points, where the correction is interpolated. The numerical error is about ±0.11 eV, mostly from interpolating between the mesh's k-points.", "Leaving out phonons usually makes so wide a gap wider than the real one, but G₀W₀ itself can fall short here, and the two errors then partly cancel: against measured gaps with the phonons' narrowing removed, G₀W₀ from r²SCAN was 0.3 eV too narrow in MgO and 0.9 in LiF.", "Spin–orbit coupling changes r²SCAN's gap by under 0.02 eV."]}, "run_times": {"this_property": ["G₀W₀@r²SCAN quasiparticle energies with their ground state, 5 runs (14 atoms): from 20 s (4 k-points, 707 bands, 100 eV screening cutoff) to 1.8 min (4 k-points, 1,435 bands, 165 eV screening cutoff) on 4 vCPUs (Intel Xeon), summing to 4.4 min.", "G₀W₀@r²SCAN quasiparticle energies with their ground state (14 atoms, 4 k-points, 2,783 bands, 260 eV screening cutoff): 29 s on 16 vCPUs (AMD EPYC).", "r²SCAN single point with band energies (14 atoms, 36 k-points, bands at 4 k-points): 7 s on 4 vCPUs (Intel Xeon).", "r²SCAN+SOC single point with band energies (14 atoms, 36 k-points, with a search for the band edges over many further k-points): 17 s on 16 vCPUs (Intel Xeon).", "Together these used 30 vCPU-minutes."]}}